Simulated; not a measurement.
{"formula": "Cu3Ir4O12", "space_group": "Im-3", "property": "optical response and colour of a metal", "method": {"name": "r²SCAN+U (U = 3 eV on Cu)", "program": "dft", "known_error": "In our tests on 21 metals, its reflectance near 633 nm missed the measured one by 4 percentage points in the median, but by 19 to 28 in copper, TiN and AuAl₂, and in an earlier test by 38 in VN."}, "notes": ["The spectrum is that of independent particles, without local fields or spin–orbit coupling. The free electrons' damping isn't calculated, but taken as 0.1 eV. The transitions between bands are smeared by 0.1 eV, and their lifetimes, which would smooth peaks and dips, are left out.", "A reflectance is a flat surface's at normal incidence, and the colour is that of its mirror reflection in daylight. They and ε are means over polarisations. The film is free-standing and has that mean ε, and the sunlight is AM1.5G. The sphere is far smaller than the wavelength, and a value for a range is a mean over photon energy. The dip is the lowest clear local minimum from 390 to 750 nm, and its place is only rough.", "These are the figures of the magnetic order that is given, and can change much with that order. The plasma energy and colour can be far off if the moments are false.", "The lowest plasmon is taken as the first energy at which ε₁ rises through zero with an ε₂ under 2, or under 5 if that zero is sharp.", "The remaining notes are on the crystal's structure and ground state.", "The magnetic orders were compared without spin–orbit coupling, which is strong on Ir, and can change which is lowest.", "r²SCAN+U can choose the wrong magnetic order, or give one to a crystal that really has none."], "caution": "The crystal's structure or ground state is in some doubt; see the notes after the results.", "structure": {"cell": {"a": 7.408}, "sites": [["Cu", "6b", 0, 0.5, 0.5], ["Ir", "8c", 0.25, 0.25, 0.25], ["O", "24g", 0, 0.1822, 0.3135]], "relaxed_in": "r²SCAN+U (U = 3 eV on Cu)", "starting_structure": "a calculated one from the Alexandria database"}, "values": {"unscreened_plasma_energy_of_free_electrons_eV": 2.03, "lowest_plasmon_eV": null, "interband_onset_eV": null, "reflectance_percent": {"450 nm": 25, "550 nm": 24, "633 nm": 16, "650 nm": 15}, "permittivity_at_633_nm": {"ε1": 4.3, "ε2": 2.5}, "dip_in_reflectance": {"wavelength_nm": 680, "reflectance_percent": 15}, "interband_ε2": {"0.5 eV": 44, "0.75 eV": 14, "1 eV": 8.0, "1.25 eV": 4.9, "1.5 eV": 2.9, "2 eV": 2.5, "3 eV": 5.2, "5 eV": 5.1}, "colour_CIELAB": {"L*": 55, "a*": -9, "b*": -5, "C*": 10}, "sunlight_absorbed_by_an_opaque_piece_percent": 64, "daylight_through_a_10_nm_film_percent": 64, "absorption_of_a_small_sphere_in_water_um2_per_um3": {"400 to 700 nm": 12, "700 to 1350 nm": 19}, "mean_interband_ε2_from_800_to_2500_nm": 11}, "ground_state": {"method": "r²SCAN+U", "program": "dft", "energy_above_hull_meV_per_atom": 62, "magnetic_order": "ferromagnetic", "kind_of_order_is_decided_in_this_method": false}, "notes_on_the_results": {"notes": ["The mean ε₁ first rises through zero at 1.49 eV, but with an ε₂ of 3.0 that is too damped to count as a plasmon. With such a loss a zero counts only if its width is under a fifth of its energy, and this one's width is 0.40 eV. The mean ε has no plasmon up to 24 eV.", "Up to 8 eV, the mean ε₂ of the transitions between bands has local peaks of 7.5 at 3.5 eV and 6.6 at 5.4 eV. It is already over 1 at 0.3 eV, the lowest energy that is looked at, so no onset is given.", "Between 0.5 and 5 eV, a small sphere of it in water absorbs with its most prominent peak at 1.36 eV, where its cross-section for each volume is 33 μm² per μm³ and ε is −2.1 + 3.9i. By 5 eV that cross-section has risen further, to 43. The sphere's plasmon needs ε₁ near −3.5 and a small ε₂.", "The remaining notes are on the crystal's structure and ground state.", "The magnetic order is undecided, since the lowest states are too close to rank with confidence.", "The crystal comes out as a metal with its U, which suits insulators: a U favours moments, and an order of charges or orbitals that would open a gap can be missed."]}, "run_times": {"this_property": ["r²SCAN+U single point with independent-particle optics (19 atoms, 8×8×8 k-mesh, 88 empty bands, spin-polarised): 38 min on 16 vCPUs (AMD EPYC)."]}}